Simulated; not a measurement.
{"formula": "K2BO3", "space_group": "P6_3/mmc", "property": "effective masses", "method": {"name": "r²SCAN without spin–orbit coupling or phonons, as the bare bands' conductivity masses, averaged over each edge's carriers at 300 K", "program": "The DFT code and BoltzTraP2 26.3.1"}, "notes": ["A carrier's mass is the harmonic mean over directions.", "The distance to the next band is the least at one k-point, among the states within 0.1 eV of the edge.", "The masses are averaged over magnetic domains.", "The moments are held in their order, which a real crystal may have lost at 300 K. Another order, even of nearly the same energy, can halve or double a heavy mass.", "Values are capped at 50 mₑ. A heavier mass is only rough, and the interpolation's noise can make it far too light.", "The remaining notes are on the crystal's structure and ground state.", "r²SCAN can choose the wrong magnetic order, or give one to a crystal that really has none."], "caution": "Some of these results are doubtful; see the notes after them.", "structure": {"cell": {"a": 5.904, "c": 6.846}, "sites": [["K", "2a", 0, 0, 0], ["K", "2c", "1/3", "2/3", 0.25], ["B", "2d", "1/3", "2/3", 0.75], ["O", "6h", 0.7994, 0.5988, 0.25]], "relaxed_in": "r²SCAN", "starting_structure": "a calculated one from the Alexandria database"}, "values": {"electron_mass_mₑ": 7.6, "electron_masses_by_direction_mₑ": {"in the ab plane": 5.8, "along c": 22}, "electron_density_of_states_mass_mₑ": 7.5, "effective_density_of_conduction_states_at_300_K_per_cm3": 5.2e+20, "distance_to_the_next_conduction_band_of_its_spin_eV": 0.0, "hole_mass_mₑ": 9.4, "hole_masses_by_direction_mₑ": {"in the ab plane": 6.6, "along c": "over 50"}, "hole_density_of_states_mass_mₑ": 13, "effective_density_of_valence_states_at_300_K_per_cm3": 1.2e+21, "distance_to_the_next_valence_band_of_its_spin_eV": 0.0}, "ground_state": {"method": "r²SCAN", "program": "dft", "energy_above_hull_meV_per_atom": 68, "magnetic_order": "antiferromagnetic"}, "notes_on_the_results": {"notes": ["Holes: 6.60 mₑ in the ab plane and 57 along c, with a harmonic mean of 9.36. Their density-of-states mass, with all bands and valleys, is 13.4 mₑ. At the edge's own wavevector, the next band of its spin lies 0.07 eV lower. Among the states within 0.1 eV of the edge, that vertical distance falls to zero.", "The gap of these bands, 1.17 eV, is well under HSE06's, 2.04, so their edges may be other states than the real ones, or have other shapes.", "The magnetic cell is twice as large as the crystal's primitive cell. That folds the bands, so the next band can be the same one, brought from another wavevector.", "The remaining notes are on the crystal's structure and ground state.", "Where a spin is spread over several atoms, as here, the gap in r²SCAN was typically about half of HSE06's in our tests."], "on_the_method": {"known_error": "We have no test on magnets or on bands as narrow as its electrons' and holes', whose masses depend strongly on the functional, and whose real carriers often hop as small polarons."}}, "run_times": {"this_property": ["r²SCAN single point with band energies, 6 runs (24 atoms, 144 k-points, spin-polarised): from 22 s (bands at 30 k-points) to 1.9 min (bands at 320 k-points) on 16 vCPUs, summing to 5.5 min.", "BoltzTraP2, band interpolation and Boltzmann transport (24 atoms, 26 bands, 313 irreducible k-points): 7 s on 4 vCPUs (AMD EPYC).", "Together these used 88 vCPU-minutes."]}}